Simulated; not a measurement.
{"formula": "RbUH2Br8", "space_group": "P-1", "property": "electric field gradients and quadrupole couplings", "method": {"name": "r²SCAN+rVV10", "program": "dft", "known_error": "In our tests on 74 crystals, none a known magnet or with a U, 83 quadrupole couplings lay typically 10% from the measured ones, but small ones can be far off, and in four salts with nearly degenerate d orbitals Fe's Mössbauer splittings were mostly 1.6 to 3 times too large."}, "notes": ["The gradients are for atoms at rest. Vzz is the tensor's principal value of largest size. A coupling is the size of eQVzz/h, for the isotope's tabulated quadrupole moment Q (Stone, IAEA, INDC(NDS)-0833, 2021). A site's number counts its element's sites in the structure's order.", "Spin–orbit coupling is left out, which can move the gradients at and beside U. In our tests it moved some heavy elements' by next to nothing, and Bi's in Bi₂Se₃ by over half.", "The gradients are those of the magnetic state, whose order, uneven filling of the orbitals or slight distortion can give a site a gradient or an asymmetry that the structure's symmetry forbids. Where it makes a site's atoms differ, the largest is given. An NQR line leaves out the hyperfine field of that order, which would split it.", "Our tests had no ²H.", "The remaining notes are on the crystal's structure and ground state.", "A partly filled 5f shell has several states in r²SCAN, and a calculation can end in one that is up to 0.1 eV per atom above the lowest, with another gap and another ranking of the magnetic orders.", "The ground state's moments on uranium are the spins alone, without the orbital moments that spin–orbit coupling brings. The real moments on uranium, and their order, may be quite different, or they may vanish.", "r²SCAN puts the filled 5f levels of uranium too high and the empty ones too low, so the real gap may be much wider than r²SCAN's, as it was by 1.5 to 2 eV in our tests of three dioxides.", "With spin–orbit coupling a gap in r²SCAN+rVV10 is usually too narrow, so it needn't be nearer the real one than the gap without.", "r²SCAN+rVV10 can choose the wrong magnetic order, or give one to a crystal that really has none."], "caution": "The crystal's structure or ground state is in some doubt; see the notes after the results.", "values": {"sites": {"Rb": {"Vzz_1e21_V_per_m2": -3.52, "asymmetry": 0.73, "isotope": "87Rb", "quadrupole_coupling_size_MHz": 11.4, "highest_NQR_line_MHz": 6.17}, "U": {"Vzz_1e21_V_per_m2": null}, "H": {"Vzz_1e21_V_per_m2": 1.78, "asymmetry": 0.01, "isotope": "2H", "quadrupole_coupling_size_MHz": 0.123, "highest_NQR_line_MHz": 0.093}, "Br1": {"Vzz_1e21_V_per_m2": 10.7, "asymmetry": 0.26, "Vzz_axis": "towards a neighbouring U", "isotope": "79Br", "quadrupole_coupling_size_MHz": 80.2, "highest_NQR_line_MHz": 40.5}, "Br2": {"Vzz_1e21_V_per_m2": 9.79, "asymmetry": 0.75, "Vzz_axis": "towards a neighbouring U", "isotope": "79Br", "quadrupole_coupling_size_MHz": 73.1, "highest_NQR_line_MHz": 39.8}, "Br3": {"Vzz_1e21_V_per_m2": 11.3, "asymmetry": 0.24, "Vzz_axis": "towards a neighbouring U", "isotope": "79Br", "quadrupole_coupling_size_MHz": 84.4, "highest_NQR_line_MHz": 42.6}, "Br4": {"Vzz_1e21_V_per_m2": 63.5, "asymmetry": 0.07, "Vzz_axis": "towards a neighbouring H", "isotope": "79Br", "quadrupole_coupling_size_MHz": 474, "highest_NQR_line_MHz": 237}}}, "structure": {"cell": {"a": 6.761, "b": 6.618, "c": 9.464, "alpha": 80.44, "beta": 75.22, "gamma": 78.32}, "sites": [["Rb", "1a", 0, 0, 0], ["U", "1b", 0, 0, 0.5], ["H", "2i", 0.2897, 0.5538, 0.7293], ["Br", "2i", 0.2571, 0.09, 0.6459], ["Br", "2i", 0.2444, 0.6321, 0.4646], ["Br", "2i", 0.2254, 0.1655, 0.2437], ["Br", "2i", 0.2967, 0.4973, 0.8818]], "relaxed_in": "r²SCAN+rVV10", "starting_structure": "a calculated one from the Alexandria database"}, "ground_state": {"method": "r²SCAN+rVV10", "program": "dft", "energy_above_hull_meV_per_atom": 22, "magnetic_order": "ferromagnetic", "kind_of_order_is_decided_in_this_method": false}, "notes_on_the_results": {"notes": ["In 10²¹ V/m², Vzz comes out as −5.32 (asymmetry 0.69) at U. That isn't given as a value, since the f shell may be partly filled, and this calculation can't be relied on for which of its orbitals are filled.", "By Löwdin's projections, Br1's p orbital along the axis of Vzz holds 1.66 electrons, and the two across it 1.81 each on average; Br3's p orbital along the axis of Vzz holds 1.67 electrons, and the two across it 1.82 each on average; Br4's p orbital along the axis of Vzz holds 1.32 electrons, and the two across it 1.98 each on average. These counts move charge from anions to cations, so they compare only between sites with like neighbours, and to about 0.03 electron. In our tests such counts followed large changes of a gradient, but not always those of about 10%.", "The remaining notes are on the crystal's structure and ground state.", "The crystal's relaxation moved far from the starting structure.", "The magnetic order is undecided, since the lowest states are too close to rank with confidence."]}, "run_times": {"this_property": ["r²SCAN+rVV10 single point with electric field gradients (12 atoms, 112 k-points, spin-polarised): 86 s on 16 vCPUs (Intel Xeon).", "r²SCAN+rVV10 single point (12 atoms, 112 k-points, spin-polarised): 63 s on 16 vCPUs (Intel Xeon).", "Together these used 40 vCPU-minutes."]}}